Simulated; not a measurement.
{"formula": "BiInS2", "space_group": "R-3m", "property": "Seebeck coefficient against doping and temperature", "of": {"carriers": "electrons"}, "method": {"name": "Boltzmann equation at a constant relaxation time, on r²SCAN's bands with spin–orbit coupling and without rVV10", "program": "The DFT code and BoltzTraP2 26.3.1", "known_error": "In our tests on six undoped semimetals at 300 K, it had the wrong sign in four, and missed the measured coefficients by 9 to 177 μV/K. In later tests with the DFT code on ScAs and WSi₂, whose bands overlap by over 1 eV, it had the right signs, and missed their small coefficients by up to 7 μV/K. Our only test on a doped crystal whose bands overlap by over 0.1 eV in r²SCAN was Cu₃SbSe₄, which is really a semiconductor, and there it missed measured coefficients by up to 340 μV/K. Our checks add no k-points between the lines that a note describes, so a value can occasionally be off by several times what they show, above all where many bands cross near an edge, as in a supercell."}, "notes": ["Each mass is that of one parabolic band with as many electrons and the same conductivity or Seebeck coefficient. Those are of the electrons alone, and count the undoped crystal's own among them.", "While one sign of carrier conducts, the coefficient depends on how the relaxation time changes with energy, and not on its length. The second set of values has scattering in proportion to the density of states, which in doped crystals missed measurements by more, nearly always falling short, and sometimes had the wrong sign. Among undoped semimetals it had the measured sign in CoSi, NbP, NbAs, TaAs and ScAs, but on r²SCAN's bands not in Fe₂VAl.", "Doping only moves the Fermi level in the static crystal's bands, which is crude at 10²¹ per cm³. Phonon drag and polarons are left out, and whether the crystal can be so doped or so heated isn't calculated."], "caution": "Some of these results are doubtful; see the notes after them.", "structure": {"cell": {"a": 3.726, "c": 25.308}, "sites": [["Bi", "3a", 0, 0, 0], ["In", "3b", 0, 0, 0.5], ["S", "6c", 0, 0, 0.109]], "relaxed_in": "r²SCAN+rVV10", "starting_structure": "a calculated one from the Alexandria database"}, "values": {"net_doping_per_cm3": [1e+18, 1e+19, 1e+20, 1e+21], "seebeck_coefficient_microvolt_per_K": {"300 K": [-1, -1, -1, -1], "600 K": [-3, -3, -3, -3], "900 K": [-5, -5, -5, -4]}, "seebeck_coefficient_with_scattering_by_density_of_states_microvolt_per_K": {"300 K": [0, 0, 0, 3], "600 K": [1, 1, 1, 6], "900 K": [1, 1, 2, 7]}, "seebeck_coefficient_by_axis_microvolt_per_K": {"a": {"300 K": [-1, -1, -1, -1], "600 K": [-3, -3, -3, -1], "900 K": [-4, -4, -4, -2]}, "c": {"300 K": [-8, -8, -9, -46], "600 K": [-32, -32, -37, -87], "900 K": [-71, -72, -78, -116]}}, "conductivity_over_relaxation_time_1e18_per_ohm_m_s": {"300 K": [300, 300, 300, 310], "600 K": [300, 300, 300, 310], "900 K": [300, 300, 300, 310]}, "conductivity_over_relaxation_time_by_axis_1e18_per_ohm_m_s": {"a": {"300 K": [450, 450, 450, 460], "600 K": [440, 440, 450, 460], "900 K": [440, 440, 440, 450]}, "c": {"300 K": [6.7, 6.7, 6.8, 11], "600 K": [7.1, 7.1, 7.3, 13], "900 K": [8.1, 8.2, 8.5, 16]}}, "undoped_seebeck_coefficient_microvolt_per_K": {"300 K": -1, "600 K": -3, "900 K": -5}, "undoped_seebeck_coefficient_with_scattering_by_density_of_states_microvolt_per_K": {"300 K": 0, "600 K": 1, "900 K": 1}, "undoped_seebeck_coefficient_by_axis_microvolt_per_K": {"a": {"300 K": -1, "600 K": -3, "900 K": -4}, "c": {"300 K": -8, "600 K": -32, "900 K": -71}}, "undoped_conductivity_over_relaxation_time_1e18_per_ohm_m_s": {"300 K": 300, "600 K": 300, "900 K": 300}, "undoped_conductivity_over_relaxation_time_by_axis_1e18_per_ohm_m_s": {"a": {"300 K": 450, "600 K": 440, "900 K": 440}, "c": {"300 K": 6.7, "600 K": 7.1, "900 K": 8.1}}, "undoped_carriers_of_each_sign_per_cm3": {"300 K": 3.1e+21, "600 K": 3.1e+21, "900 K": 3.1e+21}, "fermi_level_above_the_conduction_band_bottom_eV": {"300 K": [1.09, 1.09, 1.1, 1.26], "600 K": [1.09, 1.09, 1.1, 1.25], "900 K": [1.09, 1.09, 1.1, 1.25]}, "conductivity_mass_in_electron_masses": {"300 K": [0.5, 0.5, 0.51, 0.53], "600 K": [0.5, 0.5, 0.51, 0.54], "900 K": [0.51, 0.51, 0.51, 0.54]}, "seebeck_mass_in_electron_masses": {"300 K": [0.39, 0.39, 0.39, 0.36], "600 K": [0.39, 0.39, 0.39, 0.36], "900 K": [0.39, 0.39, 0.39, 0.36]}, "highest_power_factor_over_relaxation_time_1e10_W_per_m_K2_s": {"300 K": null, "600 K": 0.28, "900 K": 0.7}, "doping_at_that_power_factor_per_cm3": {"300 K": null, "600 K": 1e+17, "900 K": 1e+17}, "seebeck_coefficient_at_that_power_factor_microvolt_per_K": {"300 K": null, "600 K": -3, "900 K": -5}, "overlap_of_these_bands_eV": 2.83}, "ground_state": {"method": "r²SCAN+rVV10", "program": "dft", "energy_above_hull_meV_per_atom": 30, "magnetic_order": "none"}, "notes_on_the_results": {"notes": ["The undoped crystal's own electrons and holes change the coefficient by 10 μV/K or more up to 10²¹ per cm³ at 300 K, up to 10²¹ at 600 K and up to 10²¹ at 900 K, and the second set's often at heavier doping and lower temperature too. Those values hang on the overlap, and on giving electrons and holes the same relaxation time. r²SCAN can close a real gap. HSE06 gives these bands no gap.", "The bands have an overlap of 2.83 eV, against an overlap of 4.27 eV without spin–orbit coupling. A narrow gap or an overlap can change much with the method, and these results with it.", "Within 0.3 eV of their bottom, the conduction bands have minima at a point near k = (0.33, 0.33, 0) (6 valleys). Here k is in the reciprocal axes of the conventional cell. Valleys with a barrier of under 15 meV between them count as one. Where two bands cross, the interpolation can make the crossing look like a valley.", "The sums count the calculated bands' states within 1.2 eV of the band edges, with BoltzTraP2's limit on the Fermi function's argument (fd._FD_XMAX) set to 60. For the second set, our script finds the mean squared velocity at each energy in bins of 0.005 meV, on up to eight randomly shifted k-meshes.", "BoltzTraP2 interpolated the bands from 2,506 k-points that symmetry leaves distinct, and misses further points in and around the overlap by about 1 meV. The crystal's lattice planes lie up to 8.4 Å apart, so each k-point near a band edge was put on a line of 12 across the zone, at right angles to those planes. As a check, the sums were repeated with lines of half as many, and with a Fourier series that is smoother from one line to the next, and on a coarser mesh of the interpolated bands, each time with other random shifts. That changes the given tables of Seebeck coefficients and conductivities by 1% or less, with a coefficient's size taken as at least 86 μV/K and at most 500. Any that it changes by over 5%, or doesn't give, is null, as is an axis's coefficient wherever its conductivity is. So is any mass or power factor that rests on one, or itself changes by over 10%, or whose best doping isn't settled.", "If the real crystal has a gap, even HSE06 may leave it too narrow or closed, since the structure was relaxed without one, which can move the bonds that set it.", "The undoped values hang on the overlap, and the coefficient above all on the assumption that electrons and holes have the same relaxation time. At 600 and 900 K the two sets disagree even in its sign, so the bands alone don't settle it.", "The values without an axis are for grains of all orientations side by side. It can conduct under 5% as well along c as it does at best, so the coefficient there is of little use, and a few carriers of the other sign can set it.", "The highest power factor is sought among the dopings of 10¹⁷ to 10²¹ per cm³ that give the coefficient the carriers' own sign, and leave the Fermi level within 0.5 eV of the overlap. At 600 and 900 K it is still rising at one of those limits. At 600 and 900 K its coefficient is under 100 μV/K in size, so the carriers' own conduction of heat would leave a poor thermoelectric."]}, "run_times": {"this_property": ["r²SCAN single point, 2 runs (4 atoms): 5 s (100 k-points) and 14 s (2,700 k-points) on 4 vCPUs (AMD EPYC).", "r²SCAN single point with band energies (4 atoms, 512 k-points, bands at 267 k-points): 13 s on 4 vCPUs (AMD EPYC).", "r²SCAN+SOC single point with band energies, 4 runs (4 atoms, 578 k-points): from 9 s (bands at 49 k-points) to 21 s (bands at 292 k-points) on 16 vCPUs, summing to 61 s.", "r²SCAN+SOC single point with band energies, 7 runs (4 atoms, 578 k-points): from 54 s to 1.9 min (both of those: bands at 240 k-points) on 4 vCPUs (Intel Xeon), summing to 9.2 min.", "BoltzTraP2, band interpolation and Boltzmann transport, 3 runs (4 atoms, 9 bands): from 2.6 min to 4.3 min (both of those: 2,506 irreducible k-points) on 16 vCPUs (AMD EPYC), summing to 9.9 min.", "BoltzTraP2, band interpolation and Boltzmann transport (4 atoms, 9 bands, 2,506 irreducible k-points): 77 s on 4 vCPUs (AMD EPYC).", "BoltzTraP2, band interpolation and search for valleys (4 atoms, 9 bands, 830 irreducible k-points): 34 s on 4 vCPUs (Intel Xeon).", "Together these used 3.7 vCPU-hours."]}}